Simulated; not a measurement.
{"formula": "Bi2Se3", "space_group": "R-3m", "property": "a dopant's or impurity's charge states, levels and formation energy", "of": {"defect": "interstitial Pt"}, "series": ["Guests between the atoms in Bi2Se3 (R-3m)", "Pt between the atoms in different crystals"], "results": {"r²SCAN+rVV10": {"method": {"name": "r²SCAN+rVV10 supercell at one k-point, searched from several starting structures in PBEsol, corrected for its size, and set against HSE06's band edges, with the energies of the states that are stable or nearly so from a larger supercell of 95 atoms at four k-points", "program": "VASP 6.6.1 for the supercells and the alignment of the band edges, and our DFT code for the host's permittivities, gap in HSE06 and competing phases, with our own scripts for the search, the relaxations and the size correction", "known_error": "As it's run here, against 10 measured levels of interstitials (all in Si or Ge), this method was 0.08 eV off on average, or 7% of the gap (18% at worst), where guessing mid-gap is 27% off. Any that it didn't find in the gap (2) count as at its edge. That passed our mark. As it's run here, against 33 measured levels of 4d and 5d metals on a site (21 in Si or Ge), this method was 0.18 eV off on average, or 14% of the gap (35% at worst), and mostly too high, where guessing mid-gap is 26% off. Any that it didn't find in the gap (5) count as at its edge. That passed our mark. For impurities of all sorts it missed our pass mark in Ge, since it lacked over a fifth of the levels and it often mistook the change from one guest to another: 29 levels were 24% of the gap off on average, and mostly too high. The tests of the method as it's run here weren't blind: the calculation, and our rules for which values count, were refined after results on those cases had been seen, though nothing was fitted to them. Formation energies were checked only for 8 interstitial 3d metals in Si, and were 0.43 eV (16%) from measured ones on average, and mostly too low.", "formation_energies": "They are VASP's, all raised by 0.01 eV, which is our DFT code's difference from it on single points at a charge of 0, each with its own elements. That is because VASP's PAW files here are lighter."}, "values": {"host_band_gap_in_HSE06_eV": 0.81, "stable_charges": [4, 3, 2, 0], "further_charges_may_be_stable": true, "transition_levels": [{"charges": "+4/+3", "above_valence_band_eV": 0.09, "below_conduction_band_eV": 0.71}, {"charges": "+3/+2", "above_valence_band_eV": 0.22, "below_conduction_band_eV": 0.59}, {"charges": "+2/0", "above_valence_band_eV": 0.34, "below_conduction_band_eV": 0.47}], "formation_energy_with_fermi_level_at_valence_band_top_eV": {"+4": 0.35, "+3": 0.45, "+2": 0.67, "+1": 1.13, "0": 1.35}, "formation_energy_with_fermi_level_in_mid_gap_eV": 1.35, "growth_for_these_energies": {"favours_the_defect": "most", "in_equilibrium_with": ["solid BiPtSe from the Materials Project", "solid PtSe₂ from the Materials Project"]}, "unpaired_electrons": {"+4": 0, "+3": 1, "+2": null, "0": 0}, "capture_of_a_carrier": {"check_of_the_relaxation_energy": {"method": "r²SCAN+rVV10 in VASP, on its own structures, corrected for each cell's size", "in_the_first_supercell_at_one_k_point_eV": 0.49, "in_95_atoms_with_four_k_points_eV": 0.46}, "charge_before": 1, "captures": "hole", "zero_phonon_line_eV": 0.46, "relaxation_energy_eV": 0.49, "mean_phonon_energy_meV": null, "huang_rhys_factor": null, "classical_barrier_to_nonradiative_capture_eV": null, "emission_peak_if_radiative_eV": null, "emission_width_at_300_K_eV": null}}, "bader_charges": {"method": "Bader's partition of r²SCAN+rVV10's density in our DFT code, on VASP's structures and spins, in units of e. They are usually much smaller than formal charges.", "by_the_cell's_charge": {"+4": {"guest": 0.23, "nearest_neighbours": [{"element": "Se", "count": 6, "mean_charge": -0.5, "in_the_perfect_crystal": -0.66}]}, "+3": {"guest": 0.19, "nearest_neighbours": [{"element": "Se", "count": 6, "mean_charge": -0.53, "in_the_perfect_crystal": -0.66}]}, "+2": {"guest": 0.1, "nearest_neighbours": [{"element": "Se", "count": 6, "mean_charge": -0.56, "in_the_perfect_crystal": -0.66}]}, "0": {"guest": -0.28, "nearest_neighbours": [{"element": "Bi", "count": 1, "mean_charge": 1.0, "in_the_perfect_crystal": 1.11}, {"element": "Se", "count": 3, "mean_charge": -0.54, "in_the_perfect_crystal": -0.66}]}}}, "second_code": {"method": "Our DFT code repeated the stable states in r²SCAN+rVV10 as single points on VASP's structures and spins, with its own PAW files and its own energies of the elements. It then searched each for a lower electronic state, with the spin free and the atoms held. The structures, the band edges, any change in a larger supercell and any hydrogen-like estimate are taken from the first calculation, so those aren't checked.", "levels_above_valence_band": {"(+4/+3)": {"VASP_eV": 0.09, "difference_as_percent_of_the_gap": 1.9}, "(+3/+2)": {"VASP_eV": 0.22, "dft_eV": 0.22, "difference_as_percent_of_the_gap": 0.4}, "(+2/0)": {"VASP_eV": 0.34, "dft_eV": 0.35, "difference_as_percent_of_the_gap": 1.1}}, "formation_energy_from_the_elements_in_mid_gap": {"VASP_eV": 1.02, "dft_eV": 1.03, "difference_as_percent": 0.7}, "search_by_charge": {"+4": "It found no state more than 0.05 eV lower.", "+3": "It found no state more than 0.05 eV lower.", "+2": "It found no state more than 0.05 eV lower.", "0": "It found no state more than 0.05 eV lower."}}, "g0w0": {"method": "Our DFT code ran G₀W₀ from r²SCAN, without spin–orbit coupling, on the host's own cell, with a k-mesh of 7×7×3, and on the defect's closed shells, with the supercell's 50 sites and one k-point. A closed shell's quasiparticle gives the level with the atoms held, and our own code corrects that for the cell's size, taking its charge as a point. VASP's energy of the relaxation that follows is added where an electron leaves, and subtracted where one arrives. A level that takes several electrons at once is the mean of its steps. These levels weren't converged in the cell's size or checked against measurements, and a d or f level can depend strongly on the functional from which G₀W₀ starts.", "host's_gap_eV": 0.81, "levels": {"(+4/+3)": {"r²SCAN+rVV10's_level_as_percent_of_HSE06's_gap": 12, "G₀W₀'s_level_above_its_valence_band_eV": 0.06, "as_percent_of_its_gap": 8, "steps": [{"from_charge": 4, "to_charge": 3, "G₀W₀'s_level_with_the_atoms_held_eV": 0.54, "r²SCAN+rVV10's_relaxation_energy_eV": 0.17, "change_in_a_larger_supercell_eV": -0.3}]}, "(+3/+2)": {"r²SCAN+rVV10's_level_as_percent_of_HSE06's_gap": 27, "G₀W₀'s_level_above_its_valence_band_eV": 0.15, "as_percent_of_its_gap": 18, "steps": [{"from_charge": 2, "to_charge": 3, "G₀W₀'s_level_with_the_atoms_held_eV": 0.17, "r²SCAN+rVV10's_relaxation_energy_eV": 0.2, "change_in_a_larger_supercell_eV": -0.22}]}, "(+2/0)": {"r²SCAN+rVV10's_level_as_percent_of_HSE06's_gap": 42, "G₀W₀'s_level_above_its_valence_band_eV": 0.3, "as_percent_of_its_gap": 37, "steps": [{"from_charge": 2, "to_charge": 1, "G₀W₀'s_level_with_the_atoms_held_eV": 0.93, "r²SCAN+rVV10's_relaxation_energy_eV": 0.38, "change_in_a_larger_supercell_eV": -0.09}, {"from_charge": 0, "to_charge": 1, "G₀W₀'s_level_with_the_atoms_held_eV": -0.01, "r²SCAN+rVV10's_relaxation_energy_eV": 0.14, "change_in_a_larger_supercell_eV": 0.01}]}}}}, "HSE06": {"method": {"name": "HSE06 supercell at one k-point, with the atoms relaxed from where r²SCAN+rVV10 left them after a search in PBEsol, and corrected for its size, with r²SCAN+rVV10's changes of energy in a larger supercell of 95 atoms at four k-points", "program": "Our DFT code, after the semilocal runs in VASP 6.6.1, with our own scripts for the search, the relaxations and the size correction", "known_error": "As it's run here, against 9 measured levels of interstitials (all in Si or Ge), this method was 0.13 eV off on average, or 12% of the gap (28% at worst), where guessing mid-gap is 26% off. Any that it didn't find in the gap (2) count as at its edge. That missed our pass mark, since it lacked over a fifth of the levels. It gave no value for 1 more. As it's run here, against 33 measured levels of 4d and 5d metals on a site (21 in Si or Ge), this method was 0.12 eV off on average, or 10% of the gap (32% at worst), and mostly too high, where guessing mid-gap is 26% off. Any that it didn't find in the gap (6) count as at its edge. That passed our mark. For impurities of all sorts it missed our pass mark in Ge, since it lacked over a fifth of the levels and it often mistook the change from one guest to another: 30 levels were 24% of the gap off on average, and mostly too high. The tests of the method as it's run here weren't blind: the calculation, and our rules for which values count, were refined after results on those cases had been seen, though nothing was fitted to them."}, "values": {"host_band_gap_eV": 0.84, "stable_charges": [4, 2, 0], "further_charges_may_be_stable": true, "transition_levels": [{"charges": "+4/+2", "above_valence_band_eV": 0.19, "below_conduction_band_eV": 0.65}, {"charges": "+2/0", "above_valence_band_eV": 0.44, "below_conduction_band_eV": 0.4}]}}, "DD-RSH-CAM": {"method": {"name": "DD-RSH-CAM supercell at one k-point, with the atoms relaxed from where r²SCAN+rVV10 left them after a search in PBEsol, and corrected for its size, with r²SCAN+rVV10's changes of energy in a larger supercell of 95 atoms at four k-points", "program": "Our DFT code, after the semilocal runs in VASP 6.6.1, with our own scripts for the search, the relaxations and the size correction", "known_error": "As it's run here, against 9 measured levels of interstitials (all in Si or Ge), this method was 0.23 eV off on average, or 20% of the gap (54% at worst), and mostly too high, where guessing mid-gap is 26% off. Any that it didn't find in the gap (2) count as at its edge. That missed our pass mark, since it lacked over a fifth of the levels. It gave no value for 1 more. As it's run here, against 31 measured levels of 4d and 5d metals on a site (21 in Si or Ge), this method was 0.17 eV off on average, or 13% of the gap (32% at worst), and mostly too high, where guessing mid-gap is 25% off. Any that it didn't find in the gap (6) count as at its edge. That passed our mark. It gave no value for 2 more. For impurities of all sorts it missed our pass mark in Ge, since it lacked over a fifth of the levels and it often mistook the change from one guest to another: 30 levels were 23% of the gap off on average, and mostly too high. The tests of the method as it's run here weren't blind: the calculation, and our rules for which values count, were refined after results on those cases had been seen, though nothing was fitted to them."}, "values": {"host_band_gap_eV": 0.75, "stable_charges": [4, 3, 2, 0], "further_charges_may_be_stable": true, "transition_levels": [{"charges": "+4/+3", "above_valence_band_eV": 0.01, "below_conduction_band_eV": 0.73}, {"charges": "+3/+2", "above_valence_band_eV": 0.07, "below_conduction_band_eV": 0.68}, {"charges": "+2/0", "above_valence_band_eV": 0.35, "below_conduction_band_eV": 0.4}]}}}, "formation_energy_from_the_elements_in_mid_gap": {"about": "The guest comes from its element at 0 K, and any atom that it replaces returns to its own, so no compound limits their chemical potentials. The Fermi level is in the middle of HSE06's gap, and each method has its own lowest charge there. The elements have r²SCAN's structures and magnetic orders in each method, but for weak moments and moves worth under 0.05 eV, and any change that r²SCAN found in a larger supercell is added in each. Unless it's noted otherwise, the r²SCAN and rev-vdW-DF2 values are VASP's, shifted by our DFT code's difference from it on single points in r²SCAN. The HSE06 value comes from the same code and supercells as its levels, with no dispersion forces. The rev-vdW-DF2 value comes from single points in VASP on r²SCAN's structures and spins, at each charge within 0.5 eV of the lowest in r²SCAN. HSE06's and rev-vdW-DF2's formation energies haven't been checked against measurements. The charge in mid-gap is 0 in r²SCAN+rVV10, +2 in HSE06, +2 in rev-vdW-DF2. HSE06's value rests on elemental Pt, and a hybrid is poorly suited to a metal with partly filled d bands.", "r²SCAN+rVV10": {"program": "VASP, shifted towards our DFT code", "charge": 0, "energy_eV": 1.03}, "HSE06": {"program": "our DFT code", "charge": 2, "energy_eV": 0.63, "by_charge_with_fermi_level_at_valence_band_top_eV": {"+4": -0.58, "+2": -0.2, "0": 0.68}}, "rev-vdW-DF2": {"program": "VASP, shifted towards our DFT code", "charge": 2, "energy_eV": 1.0}, "agreement": {"on_the_sign": "they agree", "spread_eV": 0.4, "spread_as_percent_of_the_mean_size": 45}}, "explaining_quantities": {"about": "These are for the first supercell, and the charges that came out stable, except those whose energy is only an estimate. Each functional relaxes from the last one's structure, and stops once it's predicted to gain under 8 meV more (16 in r²SCAN, after its first step), so distances may be a few hundredths of an Å off its own minimum, or still the last one's. One k-point can split bonds that should be equal, by as much as 6% for a soft centre in a narrow gap, and so a splitting of that size doesn't show a real distortion. A guest's move off its site may be false too. Orbitals are Kohn–Sham ones at the supercell's one k-point, which misses the band edges, and count from that functional's own valence-band top with no correction for the cell's charge, so they aren't transition levels. The nearest atoms needn't all be bonded.", "host_band_edges_on_r²SCAN+rVV10's_structure_with_the_mean_potentials_aligned": {"r²SCAN+rVV10": {"valence_band_top_eV": 0.0, "conduction_band_bottom_eV": 0.59}, "HSE06": {"valence_band_top_eV": -0.17, "conduction_band_bottom_eV": 0.64}}, "host_static_permittivity_in_r²SCAN_principal_values": [14.5, 81.7, 81.7], "r²SCAN+rVV10": {"moments_and_shares": "within VASP's atomic spheres", "by_charge": {"+4": {"nearest_atoms_Å": {"Se": [2.56, 2.56, 2.57, 2.57, 2.57, 2.57]}, "largest_move_of_a_host_atom_Å": 0.39, "the_cell's_moment_μB": 0, "highest_filled_orbital": {"eV": -0.29, "percent_on_the_guest": 3}, "lowest_empty_orbital": {"eV": 0.47, "percent_on_the_guest": 27}}, "+3": {"nearest_atoms_Å": {"Se": [2.56, 2.56, 2.58, 2.58, 2.68, 2.68]}, "largest_move_of_a_host_atom_Å": 0.34, "the_cell's_moment_μB": 1, "moment_on_the_guest_μB": 0.3, "highest_filled_orbital": {"eV": 0.17, "percent_on_the_guest": 28}, "lowest_empty_orbital": {"eV": 0.5, "percent_on_the_guest": 32}}, "+2": {"is_settled": false, "nearest_atoms_Å": {"Se": [2.55, 2.55, 2.56, 2.56, 2.82, 2.82]}, "largest_move_of_a_host_atom_Å": 0.28, "the_cell's_moment_μB": 0, "highest_filled_orbital": {"eV": 0.26, "percent_on_the_guest": 36}, "lowest_empty_orbital": {"eV": 0.75, "percent_on_the_guest": 32}}, "0": {"nearest_atoms_Å": {"Se": [2.39, 2.49, 2.58], "Bi": [2.62]}, "largest_move_of_a_host_atom_Å": 0.75, "the_cell's_moment_μB": 0, "highest_filled_orbital": {"eV": -0.01, "percent_on_the_guest": 19}, "lowest_empty_orbital": {"eV": 1.13, "percent_on_the_guest": 2}}}}, "HSE06": {"moments_and_shares": "Hirshfeld's and Voronoi's, in our DFT code", "by_charge": {"+4": {"nearest_atoms_Å": {"Se": [2.54, 2.54, 2.54, 2.54, 2.55, 2.55]}, "largest_move_of_a_host_atom_Å": 0.38, "the_cell's_moment_μB": 0, "highest_filled_orbital": {"percent_on_the_guest": 1}, "lowest_empty_orbital": {"eV": 0.92, "percent_on_the_guest": 17}}, "+2": {"nearest_atoms_Å": {"Se": [2.52, 2.52, 2.52, 2.52, 2.89, 2.89]}, "largest_move_of_a_host_atom_Å": 0.29, "the_cell's_moment_μB": 0, "highest_filled_orbital": {"eV": 0.14, "percent_on_the_guest": 23}, "lowest_empty_orbital": {"eV": 1.31, "percent_on_the_guest": 20}}, "0": {"nearest_atoms_Å": {"Se": [2.38, 2.48, 2.6], "Bi": [2.6]}, "largest_move_of_a_host_atom_Å": 0.76, "the_cell's_moment_μB": 0, "highest_filled_orbital": {"eV": 0.02, "percent_on_the_guest": 12}, "lowest_empty_orbital": {"eV": 1.4, "percent_on_the_guest": 1}}}}, "DD-RSH-CAM": {"moments_and_shares": "Hirshfeld's and Voronoi's, in our DFT code", "by_charge": {"+4": {"nearest_atoms_Å": {"Se": [2.55, 2.55, 2.55, 2.55, 2.55, 2.56]}, "largest_move_of_a_host_atom_Å": 0.39, "the_cell's_moment_μB": 0, "highest_filled_orbital": {"eV": -0.31, "percent_on_the_guest": 1}, "lowest_empty_orbital": {"eV": 0.77, "percent_on_the_guest": 16}}, "+3": {"nearest_atoms_Å": {"Se": [2.54, 2.54, 2.56, 2.56, 2.69, 2.69]}, "largest_move_of_a_host_atom_Å": 0.35, "the_cell's_moment_μB": 1, "moment_on_the_guest_μB": 0.34, "highest_filled_orbital": {"eV": 0.03, "percent_on_the_guest": 15}, "lowest_empty_orbital": {"eV": 0.79, "percent_on_the_guest": 22}}, "+2": {"nearest_atoms_Å": {"Se": [2.53, 2.53, 2.53, 2.53, 2.89, 2.89]}, "largest_move_of_a_host_atom_Å": 0.28, "the_cell's_moment_μB": 0, "highest_filled_orbital": {"eV": 0.01, "percent_on_the_guest": 20}, "lowest_empty_orbital": {"eV": 1.16, "percent_on_the_guest": 20}}, "0": {"nearest_atoms_Å": {"Se": [2.38, 2.48, 2.6], "Bi": [2.61]}, "largest_move_of_a_host_atom_Å": 0.74, "the_cell's_moment_μB": 0, "highest_filled_orbital": {"eV": -0.04, "percent_on_the_guest": 11}, "lowest_empty_orbital": {"eV": 1.31, "percent_on_the_guest": 1}}}}}, "structure": {"host": {"relaxed_in": "r²SCAN+rVV10", "relaxed_by": "our DFT code", "cell": {"a": 4.145, "c": 29.28}, "sites": [["Bi", "6c", 0, 0, 0.3994], ["Se", "3a", 0, 0, 0], ["Se", "6c", 0, 0, 0.2143]], "starting_structure": "a measured one from the Crystallography Open Database"}, "defect_in_r²SCAN+rVV10": {"supercell_vectors_Å": [[-10.362, 3.589, 0.0], [-4.145, -4.786, -9.76], [-6.217, -5.982, 9.76]], "the_16_nearest_atoms_from_the_guest_by_charge_Å": {"+4": [["Se", 0.05, -2.16, 1.39], ["Se", -0.04, 2.16, -1.39], ["Se", -1.86, -1.03, -1.44], ["Se", 1.86, 1.04, 1.44], ["Se", -1.88, 1.04, 1.41], ["Se", 1.89, -1.03, -1.41], ["Bi", 0.02, 0.01, 3.34], ["Bi", -0.01, 0.0, -3.35], ["Se", -4.18, -2.34, 1.33], ["Se", 4.19, 2.35, -1.33], ["Bi", -2.19, -3.54, 2.81], ["Se", 0.05, -4.84, -1.35], ["Se", -0.04, 4.85, 1.34], ["Bi", 2.2, 3.55, -2.81], ["Bi", -1.97, -3.65, -2.9], ["Se", -4.21, 2.46, -1.39]], "+3": [["Se", 0.04, -2.16, 1.37], ["Se", -0.04, 2.16, -1.37], ["Se", 1.88, 1.05, 1.42], ["Se", -1.88, -1.05, -1.42], ["Se", -1.96, 1.11, 1.46], ["Se", 1.96, -1.11, -1.46], ["Bi", 0.0, 0.02, 3.3], ["Bi", 0.0, -0.01, -3.3], ["Se", -4.18, -2.36, 1.33], ["Se", 4.18, 2.36, -1.33], ["Se", -0.04, 4.82, 1.35], ["Se", 0.04, -4.82, -1.35], ["Bi", 2.18, 3.54, -2.82], ["Bi", -2.18, -3.54, 2.82], ["Se", -4.2, 2.45, -1.39], ["Bi", -1.98, -3.64, -2.9]], "+2, not settled": [["Se", 0.03, -2.17, 1.34], ["Se", -0.03, 2.17, -1.34], ["Se", 1.88, 1.06, 1.38], ["Se", -1.88, -1.06, -1.39], ["Se", -2.05, 1.2, 1.52], ["Se", 2.05, -1.2, -1.52], ["Bi", 0.04, -0.04, -3.23], ["Bi", -0.03, 0.04, 3.23], ["Se", -4.17, -2.38, 1.32], ["Se", 4.17, 2.38, -1.32], ["Se", -0.04, 4.81, 1.36], ["Se", 0.04, -4.81, -1.36], ["Bi", -2.17, -3.52, 2.82], ["Bi", 2.17, 3.52, -2.82], ["Se", -4.19, 2.44, -1.39], ["Se", 4.19, -2.44, 1.38]], "0": [["Se", -1.16, -2.08, 0.06], ["Se", 1.14, 2.19, 0.34], ["Se", 1.0, -0.29, -2.36], ["Bi", -1.12, 1.12, 2.09], ["Bi", 0.95, -2.6, 1.84], ["Se", 3.12, -1.48, 0.4], ["Bi", 3.06, 0.95, 1.97], ["Se", -3.18, 2.19, 0.45], ["Se", -3.11, -0.23, -2.32], ["Se", 1.0, -0.22, 3.91], ["Bi", -1.07, 0.94, -3.89], ["Se", -1.04, 3.36, -2.35], ["Bi", -3.17, -2.65, 1.98], ["Se", -1.07, -3.97, -2.45], ["Bi", 1.02, -2.71, -3.95], ["Se", -3.08, -0.24, 3.89]]}}}, "notes": {"on all the methods": ["Charges from +4 to 0 were calculated, in a supercell of 50 atoms whose images lie 11.0 Å apart. There, at one mean-value k-point, away from Γ, VASP relaxed 152 defect structures with PBEsol, and then, with r²SCAN+rVV10, the best at each charge that the defect held. A relaxation stops, often at its first step in the second functional, once it is predicted to gain under 4 meV more in the first or 8 meV in the second (16 after its first step), and that gain is counted. One that runs out of steps may have up to 50 meV left. The size correction (after Kumagai and Oba) uses a static permittivity of 15 to 82 by axis. Of the structures in PBEsol, 120 began from random places, at charges of +4, +3, +2, +1 and 0, and eleven of these came to no usable end. An earlier best structure at each such charge was also relaxed further in PBEsol, towards a tolerance of 0.2 meV. Where PBEsol left other forms near the best there, the lowest few were relaxed in r²SCAN+rVV10 too. Last, four in PBEsol began from the best structure of a nearby charge. That stage, with its finds carried to nearby charges, lowered the first supercell's own state by 0.28 eV at 0.", "Only its likeliest places and some random ones were calculated, so a lower one may have been missed.", "A guest that takes a host atom's site, and leaves that atom between the others, can count as this defect too, but the search often misses such forms. The values aren't compared with those of the two as separate defects, which may cost less.", "Only the nearest neighbours are listed, so longer bonds may be left out.", "Every value leaves out spin–orbit coupling, which in r²SCAN+rVV10 narrows the host's gap by 0.55 eV (91%). It is strong in the 5d shell of Pt, so any level or spin that involves that shell is less sure.", "The host was relaxed with its symmetry kept. On a coarser k-mesh that both codes took, VASP's gap with the supercell's PAW files differs from our DFT code's in HSE06 by +0.001 eV (+0.1%), and in DD-RSH-CAM by +0.022 eV (+3.0%).", "DD-RSH-CAM's share of exact exchange comes from the electronic permittivity in r²SCAN, and wasn't made self-consistent. Fitted to the screening in the random-phase approximation on r²SCAN's bands, its inverse range is 1.19 Å⁻¹.", "Spin–orbit coupling closes the host's gap in r²SCAN, or nearly does, and may invert its bands, so that gap's change may understate how far the edges move.", "The search can still miss a lower structure. In 91 settled defects of a random sample, twelve further random starting structures at each charge that they held lowered the least energy at some Fermi level by over 0.1 eV in 11, in r²SCAN's first supercell. The median of those falls was 0.4 eV (17% of the gap), and the largest 1.9 eV. Counting unstable charges too, 27 of 424 states fell by over 0.1 eV. This record's search had one more round than was tested there, and how often that still misses a structure wasn't measured.", "At a charge of 0, the search's last stage replaced its earlier state, for a gain of under 0.5 eV. That earlier state could still be the lower in a larger supercell or a hybrid.", "To scale any error here, 0.1 eV is 12% of this crystal's gap in HSE06. The tests and other runs of ours that the methods' notes cite mostly used earlier builds of the programs."], "on r²SCAN+rVV10": ["Aligned by the mean electrostatic potential, HSE06's valence-band top lies 0.17 eV below r²SCAN+rVV10's, and its conduction-band bottom 0.05 eV above r²SCAN+rVV10's, whose gap is 0.59 eV with the supercell's settings. Unless it is said below, a deep level stays put while those edges move, so its depth changes by that edge's shift.", "With r²SCAN+rVV10, VASP also relaxed the states that are stable or nearly so in a larger supercell, of 95 atoms whose images lie 14.3 Å apart, and corrected them likewise. That changed their energies by +0.66 eV at +4, +0.36 eV at +3, +0.14 eV at +2, +0.05 eV at +1 and +0.06 eV at 0. In that cell they and the perfect crystal were last relaxed with four k-points in place of one, which by itself changed their energies by up to 0.08 eV. The results include those changes, while the structures and the relaxation that follows a capture are the first cell's. Any other charge takes the change of the nearest one that was repeated. Counting from the valence-band top, the first cell alone gave (+4/+3) at 0.39 eV; (+3/0) at 0.40 eV. A still larger cell might move (+4/+3) and (+3/+2) by up to as much again, either way.", "The level (+2/0) takes more than one electron at once (negative U), and there the charge +1 lies 0.12 eV higher.", "At a charge of +4, it has 6 Se at 2.57 Å. At a charge of +3, with one unpaired electron and 39% of the atoms' spin on one Pt, it has 6 Se at 2.56 to 2.68 Å. At a charge of +2, it has 6 Se at 2.55 to 2.82 Å. At a charge of 0, it has 3 Se at 2.39 to 2.58 Å and 1 Bi at 2.62 Å, and one Se atom has moved 0.7 Å away from it.", "From its element at 0 K, whatever else that would form, it costs 0.33 eV less.", "At a charge of +1 the defect can capture a hole from the valence-band top, which frees 0.46 eV. The atoms then rearrange, by 28.2 amu^½ Å in mass-weighted distance, and give 0.49 eV to phonons, which is more than that, so it gives off no light. Of that relaxation, 0.14 eV is the correction for the cell's size, mostly for the ions' polarisation beyond it. The motion and its forces are only those within the cell. An atom moves by 1.5 Å or more, even to the nearest copy of the final structure. Any error in HSE06's gap passes into these energies. So this capture's relaxation probably includes a step from one well to another, which one pair of parabolas doesn't describe, and no phonon energy, Huang–Rhys factor, barrier or width is given. This capture is at the level (+2/+1), 0.46 eV above the valence-band top and 0.34 eV below the conduction-band bottom. That isn't among the levels above, since the state at a charge of +1 misses being stable by 0.12 eV where it comes nearest. In that state, with one unpaired electron and 44% of the atoms' spin on one Pt and one Se, it has 3 Se at 2.34 to 2.52 Å and 1 Bi at 2.70 Å, and one Se atom has moved 0.8 Å away from it. This isn't the light of a transition within Pt's own d or f shells, which wasn't calculated. In our tests of an earlier version of this method in GaN, emission peaks were 0.15 to 0.9 eV too low, or 4 to 26% of its gap.", "Where Pt has a partly filled d or f shell, its levels are less sure, since r²SCAN misplaces such a shell. The spin isn't settled, since in the first supercell, with two unpaired electrons the charge of +2 lies only about 0.09 eV higher than with none. No run was made at a negative charge, since the search stops where PBEsol shows no level of the defect's own for more electrons, so such a state isn't ruled out. That near the valence-band top, and at so high a charge, (+4/+3) and (+3/+2) may not lie in the gap at all, given the error of the correction for the cell's size.", "The level (+4/+3) lies inside r²SCAN's own valence band, and would leave the gap if it moved with that edge to HSE06's. The charge +3 is stable by only 0.06 eV, which is within this method's error, so it may not be stable at all.", "The chemical potentials rest on energies at 0 K in r²SCAN+rVV10, by our DFT code, of the elements, the host and any competing phases, each relaxed within its symmetry and searched for lower magnetic states in small cells. Those phases were picked from lists of known and predicted crystals by earlier calculations and learned potentials' estimates, so one may have been missed. Unmeasured cells that seem to be only the host with a little of the guest weren't counted."], "on HSE06": ["Our DFT code then relaxed the perfect cell and six of the defect's structures in HSE06, on the same lattice but without dispersion forces. The perfect cell's atoms moved by up to 0.03 Å, which gained 0.04 eV, and the defect's structures were given the same moves beforehand. The valence-band top and the gap of 0.84 eV are HSE06's by our DFT code for the crystal's own cell, whose atoms were relaxed likewise, but on a k-mesh and with its symmetry kept. That widened the gap by 0.03 eV.", "At each structure's end our DFT code searched for a lower electronic state, with the net spin free. The atoms were held in that search, so it can miss a state that is lower only once they have moved. For the states that count it found none more than 0.03 eV lower.", "With r²SCAN+rVV10, VASP also relaxed the states that are stable or nearly so in a larger supercell, of 95 atoms whose images lie 14.3 Å apart, and corrected them likewise. That changed their energies by +0.66 eV at +4, +0.36 eV at +3, +0.14 eV at +2, +0.05 eV at +1 and +0.06 eV at 0. In that cell they and the perfect crystal were last relaxed with four k-points in place of one, which by itself changed their energies by up to 0.08 eV. HSE06 wasn't run in that cell, and its energies at those charges are given the same changes. A still larger cell might move a level by up to as much again, either way. Any other charge takes the change of the nearest one that was repeated.", "As the Fermi level rises through the gap, the defect's charge goes from +4 to +2, then 0. (+4/+2) lies 0.19 eV above the valence-band top and 0.65 eV below the conduction-band bottom. It takes more than one electron at once, but there the charge +3 lies 0.01 eV higher, so near that a negative U isn't shown. (+2/0) lies 0.44 eV above the valence-band top and 0.40 eV below the conduction-band bottom. It takes more than one electron at once (negative U), and there the charge +1 lies 0.18 eV higher. No negative state was found to be stable in the gap.", "Counting from the valence-band top, the study from r²SCAN+rVV10's energies, in HSE06's gap of 0.81 eV on r²SCAN's structure, has (+4/+3) at 0.09 eV; (+3/+2) at 0.22 eV; (+2/0) at 0.34 eV.", "At a charge of +4, it has 6 Se at 2.55 Å. At a charge of +2, it has 6 Se at 2.52 to 2.89 Å. At a charge of 0, it has 3 Se at 2.38 to 2.60 Å and 1 Bi at 2.60 Å, and one Se atom has moved 0.8 Å away from it.", "The defect's own relaxation in HSE06 gained 0.06 eV at +4, 0.04 eV at +3, 0.05 eV at +2, 0.03 eV at +1 and 0.02 eV at 0.", "The following capture's numbers are only for information, and aren't settled, since one of its two states isn't counted as stable. At a charge of +1 the defect can capture an electron from the conduction-band bottom, which frees 0.57 eV. The atoms then move, by 4.8 amu^½ Å in mass-weighted distance, and give 0.25 eV to phonons, so the emission peaks at 0.33 eV. Of that relaxation, 0.07 eV is the correction for the cell's size, mostly for the ions' polarisation beyond it. The motion and its forces are only those within the cell. By the forces that set off that motion, the phonons' mean energy is 18 meV, and so the Huang–Rhys factor is 14. That makes the band 0.16 eV wide at half its height in the cold, and 0.27 eV at 300 K. The two states' parabolas cross 0.11 eV up, which is the classical barrier to capture without light. Any error in HSE06's gap passes into these energies. The two charges' structures weren't found in matching places and orientations, and copies that are alike in the crystal can differ in energy in this supercell at its one k-point. So the final state was relaxed again from its copy nearest the initial structure, and ended 0.10 eV higher. The forces lead towards that copy, so the relaxation and distance above are to it. This capture is at the level (+1/0), 0.26 eV above the valence-band top and 0.57 eV below the conduction-band bottom. That isn't among the levels above, since the state at a charge of +1 misses being stable by 0.18 eV where it comes nearest. In that state, with one unpaired electron and 54% of the atoms' spin on one Pt and two Se, it has 3 Se at 2.33 to 2.49 Å and 1 Bi at 2.70 Å, and one Se atom has moved 0.7 Å away from it.", "Where Pt has a partly filled d or f shell, its levels are less sure, since its starting structures and spins come from semilocal functionals, and a hybrid too can misplace such a shell. No run was made at a negative charge, since the search stops where PBEsol shows no level of the defect's own for more electrons, so such a state isn't ruled out. That near the valence-band top, and at so high a charge, (+4/+2) may not lie in the gap at all, given the error of the correction for the cell's size."], "on DD-RSH-CAM": ["Our DFT code then relaxed the perfect cell and six of the defect's structures in DD-RSH-CAM, on the same lattice but without dispersion forces. The perfect cell's atoms moved by up to 0.01 Å, which gained 0.01 eV, and the defect's structures were given the same moves beforehand. The valence-band top and the gap of 0.75 eV are DD-RSH-CAM's by our DFT code for the crystal's own cell, whose atoms were relaxed likewise, but on a k-mesh and with its symmetry kept. That widened the gap by 0.02 eV. DD-RSH-CAM's share of exact exchange falls from 100% at short range to 6% at long range, which is the inverse of the crystal's electronic permittivity, and is half way between at 0.4 Å.", "At each structure's end our DFT code searched for a lower electronic state, with the net spin free. The atoms were held in that search, so it can miss a state that is lower only once they have moved. For the states that count it found none more than 0.03 eV lower.", "With r²SCAN+rVV10, VASP also relaxed the states that are stable or nearly so in a larger supercell, of 95 atoms whose images lie 14.3 Å apart, and corrected them likewise. That changed their energies by +0.66 eV at +4, +0.36 eV at +3, +0.14 eV at +2, +0.05 eV at +1 and +0.06 eV at 0. In that cell they and the perfect crystal were last relaxed with four k-points in place of one, which by itself changed their energies by up to 0.08 eV. DD-RSH-CAM wasn't run in that cell, and its energies at those charges are given the same changes. A still larger cell might move a level by up to as much again, either way. Any other charge takes the change of the nearest one that was repeated.", "As the Fermi level rises through the gap, the defect's charge goes from +4 to +3, then +2, then 0. (+4/+3) lies 0.01 eV above the valence-band top and 0.73 eV below the conduction-band bottom. (+3/+2) lies 0.07 eV above the valence-band top and 0.68 eV below the conduction-band bottom. (+2/0) lies 0.35 eV above the valence-band top and 0.40 eV below the conduction-band bottom. It takes more than one electron at once (negative U), and there the charge +1 lies 0.18 eV higher. No negative state was found to be stable in the gap.", "Counting from the valence-band top, the study from r²SCAN+rVV10's energies, in HSE06's gap of 0.8 eV, has (+4/+3) at 0.09 eV; (+3/+2) at 0.22 eV; (+2/0) at 0.34 eV. That puts (+4/+3) 0.71 eV, (+3/+2) 0.59 eV and (+2/0) 0.46 eV below HSE06's conduction-band bottom.", "At a charge of +4, it has 6 Se at 2.55 Å. At a charge of +3, with one unpaired electron and 34% of the atoms' spin on one Pt, it has 6 Se at 2.54 to 2.69 Å. At a charge of +2, it has 6 Se at 2.53 to 2.89 Å. At a charge of 0, it has 3 Se at 2.38 to 2.60 Å and 1 Bi at 2.61 Å, and one Se atom has moved 0.7 Å away from it.", "The defect's own relaxation in DD-RSH-CAM gained 0.03 eV at +4, 0.02 eV at +3, 0.03 eV at +2, 0.02 eV at +1 and 0.01 eV at 0.", "The following capture's numbers are only for information, and aren't settled, since one of its two states isn't counted as stable. At a charge of +1 the defect can capture a hole from the valence-band top, which frees 0.53 eV. The atoms then rearrange, by 28.1 amu^½ Å in mass-weighted distance, and give 0.64 eV to phonons, which is more than that, so it gives off no light. Of that relaxation, 0.15 eV is the correction for the cell's size, mostly for the ions' polarisation beyond it. The motion and its forces are only those within the cell. An atom moves by 1.5 Å or more, even to the nearest copy of the final structure. Any error in DD-RSH-CAM's gap passes into these energies. So this capture's relaxation probably includes a step from one well to another, which one pair of parabolas doesn't describe, and no phonon energy, Huang–Rhys factor, barrier or width is given. This capture is at the level (+2/+1), 0.53 eV above the valence-band top and 0.21 eV below the conduction-band bottom. That isn't among the levels above, since the state at a charge of +1 misses being stable by 0.18 eV where it comes nearest. In that state, with one unpaired electron and 52% of the atoms' spin on one Pt and two Se, it has 3 Se at 2.34 to 2.50 Å and 1 Bi at 2.70 Å, and one Se atom has moved 0.7 Å away from it.", "Where Pt has a partly filled d or f shell, its levels are less sure, since its starting structures and spins come from semilocal functionals, and a hybrid too can misplace such a shell. No run was made at a negative charge, since the search stops where PBEsol shows no level of the defect's own for more electrons, so such a state isn't ruled out. That near the valence-band top, and at so high a charge, (+4/+3) and (+3/+2) may not lie in the gap at all, given the error of the correction for the cell's size.", "The charge +3 is stable by only 0.03 eV, which is within this method's error, so it may not be stable at all."]}, "run_times": ["HSE06 single point, with a search for lower states, in our DFT code, 2 runs (50 to 51 atoms): 118 to 274 s each on 8 vCPUs (AMD EPYC).", "HSE06 relaxation, with a search for lower states, in our DFT code, 8 runs (50 to 51 atoms): 186 to 641 s each on 8 vCPUs (AMD EPYC, Intel Xeon).", "HSE06 band edges of the host in our DFT code, 2 runs (5 atoms): 9 s each on 16 vCPUs (Intel Xeon).", "HSE06 relaxation of the host's own cell in our DFT code (5 atoms): 45 s on 8 vCPUs (Intel Xeon).", "DD-RSH-CAM single point, with a search for lower states, in our DFT code, 2 runs (50 to 51 atoms): 154 to 323 s each on 8 vCPUs (AMD EPYC).", "DD-RSH-CAM relaxation, with a search for lower states, in our DFT code, 8 runs (50 to 51 atoms): 341 to 2,011 s each on 8 vCPUs (AMD EPYC, Intel Xeon).", "DD-RSH-CAM band edges of the host in our DFT code, 2 runs (5 atoms): 9 to 12 s each on 16 vCPUs (Intel Xeon).", "DD-RSH-CAM relaxation of the host's own cell in our DFT code (5 atoms): 32 s on 8 vCPUs (AMD EPYC).", "HSE06 single point of a reference in our DFT code (1 atoms): 9 s on 8 vCPUs (AMD EPYC).", "r²SCAN+rVV10 single point, with a search for lower states, in our DFT code, 5 runs (50 to 51 atoms): 76 to 242 s each on 8 vCPUs (AMD EPYC, Intel Xeon).", "r²SCAN+rVV10 single point of a reference in our DFT code (1 atoms): 4 s on 8 vCPUs (AMD EPYC).", "G₀W₀ of the host in our DFT code (5 atoms): 32 s on 16 vCPUs (AMD EPYC).", "G₀W₀ of a doped supercell in our DFT code, 3 runs (51 atoms): 107 to 157 s each on 16 vCPUs (AMD EPYC)."]}